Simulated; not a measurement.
{"formula": "Ba2MoO5", "space_group": "P1", "property": "large polarons", "method": {"name": "r²SCAN, by Fröhlich's model and Feynman's solution of it, from the band masses, the Born charges and the vibrations at Γ", "program": "dft", "known_error": "In our tests on six simple semiconductors and halides, the electrons' coupling lay within 20% of the value that follows from measurements in five (listed by Devreese, arXiv:cond-mat/0004497) and was half of it in CuCl (whose measured phonon we took from memory), and holes, edges of d or f bands and compounds of Pb, Bi or Po weren't tested."}, "notes": ["Masses are in electron masses, at the polar phonons' energy from each band edge, and α is the Fröhlich coupling. The model leaves out short-range forces, which can trap a carrier whatever its α.", "Here k is in the reciprocal vectors of the cell that is given.", "The remaining notes are on the crystal's structure and ground state.", "The gap in r²SCAN is typically 20 to 30% too narrow, by our tests."], "caution": "The crystal's structure or ground state is in some doubt; see the notes after the results.", "structure": {"cell": {"a": 4.436, "b": 11.704, "c": 11.982, "alpha": 90, "beta": 90.26, "gamma": 90.21}, "sites": [["Ba", "1a", 0, 0, 0], ["Ba", "1a", 0.0018, 0.0304, 0.3561], ["Ba", "1a", 0.0064, 0.53, 0.2794], ["Ba", "1a", 0.0198, 0.5007, 0.6353], ["Ba", "1a", 0.5083, 0.2306, 0.1346], ["Ba", "1a", 0.5209, 0.7013, 0.8562], ["Ba", "1a", 0.5223, 0.2012, 0.779], ["Ba", "1a", 0.5331, 0.7308, 0.5002], ["Mo", "1a", 0.1089, 0.929, 0.695], ["Mo", "1a", 0.4198, 0.8022, 0.1953], ["Mo", "1a", 0.4245, 0.3026, 0.4403], ["Mo", "1a", 0.9354, 0.4287, 0.9403], ["O", "1a", 0.0115, 0.8873, 0.5569], ["O", "1a", 0.0146, 0.8332, 0.8061], ["O", "1a", 0.0149, 0.1179, 0.1749], ["O", "1a", 0.021, 0.5733, 0.9057], ["O", "1a", 0.0226, 0.0733, 0.7291], ["O", "1a", 0.0281, 0.618, 0.4603], ["O", "1a", 0.0247, 0.8067, 0.1957], ["O", "1a", 0.0287, 0.3331, 0.8292], ["O", "1a", 0.0295, 0.3083, 0.4399], ["O", "1a", 0.0326, 0.3876, 0.0785], ["O", "1a", 0.504, 0.9239, 0.696], ["O", "1a", 0.5073, 0.1579, 0.4064], ["O", "1a", 0.5111, 0.1128, 0.9597], ["O", "1a", 0.508, 0.658, 0.2298], ["O", "1a", 0.5139, 0.8979, 0.3067], ["O", "1a", 0.5174, 0.3976, 0.3284], ["O", "1a", 0.5162, 0.8441, 0.0575], ["O", "1a", 0.5225, 0.6134, 0.6753], ["O", "1a", 0.5251, 0.3447, 0.578], ["O", "1a", 0.5402, 0.4228, 0.9394]], "relaxed_in": "r²SCAN", "starting_structure": "a calculated one from the Alexandria database"}, "values": {"electron_frohlich_coupling": 9.94, "electron_polaron_binding_meV": null, "electron_polaron_mass_m_e": null, "hole_frohlich_coupling": null, "hole_polaron_binding_meV": null, "hole_polaron_mass_m_e": null, "mean_longitudinal_polar_phonon_meV": 40}, "ground_state": {"method": "r²SCAN", "program": "dft", "energy_above_hull_meV_per_atom": 77, "magnetic_order": "none"}, "notes_on_the_results": {"notes": ["ε∞ is 3.33 and ε₀ is 9.90, and 1/ε∞ − 1/ε₀, as a mean over directions, is 0.200. The longitudinal polar modes that screen most lie between 15 and 108 meV. One mean stands for them only roughly.", "Electrons, at Γ: the conductivity mass is 5.8, and α uses ⟨√m⟩² = 6.3, over 2 bands. Summed over the polar modes, α is 9.94, and with a mean phonon of 40 meV the length √(ħ/2mω) is 3.9 Å. The polaron is bound by 528 meV, and its mass is 1000. With the band's anisotropy, the coupling adds to the polaron's mass, to first order, as α = 12.78 would in a round band. The bands' mixing, which is left out, would make the polaron heavier. By direction and band, the masses run from about 2.4 to 43 or more, so one mass stands for them only roughly. The polaron's binding and mass count as no value, since so strongly coupled a carrier may well trap itself and hop, which a large polaron's model doesn't describe.", "Holes, at a point near k = (0.46, 0.28, 0.11): by our interpolation, one of their bands is flat, or curves the other way, in some direction, so no mass is given, and the model isn't applied.", "Each band within 0.12 eV of an edge is calculated out to 0.4 Å⁻¹ from it, and interpolated smoothly between the calculated directions. The conductivity mass is from the carriers' mean squared speed in those bands, by Boltzmann's weights. Their kT is set to two fifths of the phonons' energy, so that a parabolic band's current would be carried at that energy.", "For the coupling and the range of masses, a band is taken as a parabola in each direction, which understates α and the polaron's mass where it flattens further out. Where it doesn't reach the phonons' energy, the parabola is fitted where it comes nearest to that, and is rough. In the coupling, a split-off band counts by its Boltzmann factor at 300 K, or is left out if it's over 0.04 eV away and flat in some direction. A polaron's mass is the conductivity mass times the factor that Feynman's whole solution gives for the ellipsoid that best fits its band.", "The remaining notes are on the crystal's structure and ground state.", "The crystal lies 77 meV per atom above another structure of this formula, one built by analogy with a form of Ba₂IrO₅, in space group Pna2_1."]}, "run_times": {"this_property": ["r²SCAN DFPT Γ-point phonons, permittivity and Born charges with their ground state (32 atoms, 24 k-points, further k-points of its own for the field's response): 2.5 min on 16 vCPUs (AMD EPYC 9R45).", "r²SCAN single point with band energies (32 atoms, 16 k-points, bands at 189 k-points): 6 s on one H100 GPU.", "r²SCAN single point with band energies (32 atoms, 16 k-points, bands at 393 k-points): 93 s on 16 vCPUs (AMD EPYC 9R45).", "r²SCAN single point with band energies, 3 runs (32 atoms, 16 k-points): from 40 s (bands at 1 k-point) to 65 s (bands at 7 k-points) on 4 vCPUs (Intel Xeon), summing to 2.5 min.", "Together these used 75 vCPU-minutes and 6 s of an H100."]}}